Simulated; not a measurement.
{"formula": "Ag4ClF3", "space_group": "Pmmn", "property": "relaxed structure and formation energy", "method": {"name": "r²SCAN", "program": "dft", "known_error": "On oxides and halides in our tests, it missed measured formation enthalpies by 0.07 eV per atom and volumes by 1% on average. Its competing phases and elements may have used any of our builds. Put on one zero, their energies agreed within 0.13 meV per atom in nine of ten, but about one magnetic run in fifty ended in another state."}, "notes": ["DFT took every step of the relaxation. No distortion of lower symmetry was looked for, except any that an order of spins or orbitals brings, so the crystal may be unstable against one.", "The hull is built from a list of measured and predicted phases of these elements, in the same method. Most of those were relaxed by a learned potential and then loosely by DFT, which in a few left the potential's cell as it was.", "In our tests the cohesive energies of 22 transition metals missed by 0.4 eV per atom on average, and a compound carries its elements' errors in proportion.", "A label such as Ag1 counts that element's sites, in the structure's order.", "The formation energy is relative to fcc Ag, Cl₂ molecules and F₂ molecules.", "Our list of phases has no other structure of this formula, so none was compared.", "r²SCAN puts Cu's and Ag's filled d levels too high, so such a compound's gap is typically 1 to 2 eV too narrow, and can close."], "caution": "Some of these results are doubtful; see the notes after them.", "values": {"formation_energy_eV_per_atom": -1.013, "energy_above_hull_meV_per_atom": 17, "cohesive_energy_eV_per_atom": 2.94, "band_gap_eV": 0.33, "gap_is_direct": false, "least_direct_gap_eV": 0.93, "density_g_per_cm3": 6.72, "volume_Å3_per_atom": 16.17, "magnetic_order": "none", "dimensions_of_bonding": 3, "is_polar": false, "nearest_neighbours_Å": {"Ag–F": 2.33, "Ag–Cl": 2.55}, "neighbours": {"Ag1": "4 F (2 at 2.50 and 2 at 2.55 Å) and 2 Cl at 2.55 and 2.56 Å [AgF₄Cl₂ octahedron, angles 84 to 96°]", "Ag2": "4 F (3 at 2.50 and 1 at 2.62 Å) and 2 Cl at 2.55 Å [AgF₄Cl₂ octahedron, uneven bonds, angles 83 to 97°]", "Ag3": "5 F (1 at 2.33, 3 at 2.56 and 1 at 2.57 Å) and 1 Cl at 2.67 Å [AgF₅Cl octahedron, uneven bonds, angles 81 to 103°]", "Cl": "6 Ag (3 at 2.55, 1 at 2.56 and 2 at 2.67 Å)", "F1": "6 Ag at 2.33 to 2.62 Å", "F2": "6 Ag (2 at 2.50, 3 at 2.56 and 1 at 2.57 Å)"}, "shortest_distances_of_other_pairs_Å": {"Ag–Ag": 3.23}, "lowest_mixture_of_other_formulas": [{"formula": "AgF", "space_group": "P6_3/mmc", "share_of_atoms": 0.75, "formation_energy_eV_per_atom": -1.159, "structure_is_from": "our own calculations"}, {"formula": "AgCl", "space_group": "Fm-3m", "share_of_atoms": 0.25, "formation_energy_eV_per_atom": -0.642, "structure_is_from": "the Materials Project"}], "energy_above_that_mixture_meV_per_atom": 17}, "structure": {"origin_choice": 2, "cell": {"a": 5.092, "b": 9.93, "c": 5.118}, "sites": [["Ag", "2a", 0.25, 0.25, 0.1848], ["Ag", "2b", 0.25, 0.75, 0.2943], ["Ag", "4e", 0.25, 0.5178, 0.7367], ["Cl", "2a", 0.25, 0.25, 0.6859], ["F", "2b", 0.25, 0.75, 0.806], ["F", "4e", 0.25, -0.0002, 0.236]], "relaxed_in": "r²SCAN", "before_relaxation": {"source": "a calculated one from the Alexandria database", "space_group": "Pmmn", "origin_choice": 2, "cell": {"a": 5.216, "b": 10.132, "c": 5.219}, "sites": [["Ag", "2a", 0.25, 0.25, 0.2329], ["Ag", "2b", 0.25, 0.75, 0.2657], ["Ag", "4e", 0.25, 0.5154, 0.7479], ["Cl", "2a", 0.25, 0.25, 0.7331], ["F", "2b", 0.25, 0.75, 0.7692], ["F", "4e", 0.25, 0.0001, 0.2479]]}}, "notes_on_the_results": {"notes": ["With a gap as narrow as this crystal's, r²SCAN can put the wrong valley lowest, as it does in Ge.", "Through their 2 Cl and 4 F, Ag1 and Ag2 each share edges with 12 Ag, and corners with 6 Ag (Ag–F/Cl–Ag 175 to 180°). Through its 1 Cl and 5 F, Ag3 shares edges with 12 Ag, and corners with 6 Ag (Ag–F/Cl–Ag 163 to 172°).", "The AgF in the mixture lies 20 meV per atom below a measured form, which is in space group Fm-3m (COD 9008598).", "No lower state came from starting with parallel or opposed spins.", "The band gap is indirect, from a point near k = (0.47, 0, 0.5) to Γ. The least direct gap lies at Γ. Here k is in the reciprocal axes of the conventional cell."]}, "run_times": {"relaxation_and_ground_state": ["The learned potential PET-MAD, first guess at the structure, which DFT may not use (16 atoms): 14 s on 4 vCPUs (Intel Xeon).", "r²SCAN single point, 13 runs (16 atoms): from 11 s (48 k-points, light settings) to 34 s (144 k-points) on 4 vCPUs, summing to 4.0 min.", "r²SCAN single point, 2 runs (32 atoms, 32 k-points, spin-polarised, light settings): 19 to 32 s each on 16 vCPUs (Intel Xeon).", "r²SCAN relaxation, 4 runs (16 atoms): from 9 s (144 k-points, 2 steps) to 42 s (64 k-points, 11 steps) on 16 vCPUs (Intel Xeon), summing to 81 s.", "r²SCAN relaxation, 2 runs (16 atoms, 4 steps): 9 s (48 k-points) and 11 s (36 k-points) on 4 vCPUs.", "r²SCAN single point with band energies (16 atoms, 100 k-points, bands at 110 k-points): 28 s on 16 vCPUs (Intel Xeon).", "r²SCAN single point with band energies, 2 runs (16 atoms, 100 k-points): 25 s (bands at 18 k-points) and 30 s (bands at 17 k-points) on 4 vCPUs (Intel Xeon).", "Together these used 65 vCPU-minutes."]}}